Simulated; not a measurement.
{"material": "amorphous SiO₂/largely crystalline HfO₂ with an oxide layer of 75% Sr and 25% Ba", "family": "dipole layers between amorphous silica and largely crystalline hafnia", "design": {"dopant": "Ba", "codopant": "Sr", "share": 75}, "added_cations_1e14_per_cm2": {"Ba": 1.81, "Sr": 5.44}, "method": "Learned potentials made this structure. NEP89 quenched the two films, and PET-MAD relaxed them, and then, with every mass set to 25 u, melted the middle of the stack at 5000 K, held it at 3200 K for 4.5 ps, cooled it to 1400 K in 9 ps and then to 100 K, and relaxed it. r²SCAN at 500 eV (PAW, Γ point, dipole correction) then relaxed it for up to 12 steps, towards 0.12 eV/Å. Atoms tagged 0 stayed where the potentials put them, and those tagged 2 moved as one body. The undoped stacks' and crystalline oxides' values were calculated beforehand in the DFT code, with the same PAW files. A threshold shift is the vacuum step of a blank, which is the same stack with a layer of HfO₂, less this stack's.", "check_against_measurements": "This method missed its check: for six elements, differences between mean shifts were 0.32 V off, where 0.25 was allowed and predicting no change gives 0.44. That supports a large change's direction, and not its size. The other quantities are unchecked. No measured shift was compared for Ba. Measured with Sr alone, in other stacks: the most negative of five caps of unknown dose (Kirsch et al., Applied Physics Letters, 2008), whose shifts were 0.25 to 0.6 V in size (Sivasubramani et al., VLSI Symposium 2007).", "limits": "There is no silicon channel, gate metal or fixed charge, and the layer was put at the interface by hand. The potentials have no explicit long-range electrostatics. PET-MAD's energies favour large dipoles more than r²SCAN's do, so it probably exaggerates differences between layers. The slab's free faces can set its gap. The melt's height is fixed by an assumed volume for each oxide, which the added thickness mostly repeats.", "note": "This is one small glass. Its step scatters from glass to glass by 0.6 to 1.2 V, depending on the layer, so only the mean of many is a prediction. A state's shares are as the DFT code divides it among the atoms, and another division would give other shares.", "zero_of_the_shifts": "The blank only adds HfO₂ to HfO₂, which should shift nothing, yet its vacuum step lies 0.26 ± 0.05 V from that of the stack with no layer, for an unknown cause. So the zero of these shifts is unsure by about that much, and those from the blank were mostly more negative than the measured ones.", "threshold_shift_of_all_cells_V": {"mean": -1.08, "standard_error": 0.088, "cells": 127, "mean_from_the_stack_with_no_layer": -0.823}, "r2SCAN": {"vacuum_step_hafnia_less_silica_eV": -1.182, "slab_gap_eV": 3.86, "highest_filled_state_shares": {"Si": 0.0, "O": 0.95, "Hf": 0.03, "Sr": 0.02, "Ba": 0.0}, "lowest_empty_state_shares": {"Si": 0.0, "O": 0.4, "Hf": 0.6, "Sr": 0.0, "Ba": 0.0}, "threshold_shift_V": -0.671, "largest_force_left_eV_per_angstrom": 0.082, "dopants": {"Ba": {"effective_coordination_number": 4.6, "oxygen_bond_angstrom": 2.659, "share_of_its_oxygens_on_Si": 0.2, "share_of_its_oxygens_on_Hf": 0.8}, "Sr": {"effective_coordination_number": 5.45, "oxygen_bond_angstrom": 2.529, "share_of_its_oxygens_on_Si": 0.54, "share_of_its_oxygens_on_Hf": 0.46}}, "Si_O_Si_bridges": 44, "oxygens_on_one_Si": 8, "O_O_bonds": 0}, "structure_from_the_learned_potentials": {"cell_angstrom": [10.5, 10.5, 29.0], "elements": "Si Si Si O O O O O Si O O O O O O O O O Si O Si O O O Si O O O O O Si O Si O O Si Si O Si Si Si O O O Si O O O Si O O Si O Si Si O O O O O O O O Si O O O Si Si O Si Si Hf O O Hf Hf O Hf O O O O O O Hf O Hf O Hf Hf O O Hf Hf O O O O Hf O O Hf O O O O Hf Hf Hf O Hf O O O O O Hf O O O O O Hf O Hf Hf O Hf O O O Hf O Hf O O O O O Hf O O O Sr Sr O O O O Sr Ba O O Sr O O Ba Sr Sr", "tags": "1010001100100101101101001010101101011000111101100110110100011001010110001221222122211212222212121222111211211122111121211121212211112222212111211111111111111111", "positions_angstrom": [[4.087, 10.074, 11.842], [5.356, 6.507, 5.86], [4.935, 0.635, 9.356], [4.18, 5.397, 5.7], [1.628, 4.806, 5.628], [1.114, 8.47, 7.794], [5.086, 2.005, 10.356], [9.779, 1.364, 10.331], [8.049, 5.33, 6.072], [6.78, 2.412, 8.525], [1.081, 0.082, 12.343], [6.089, 2.103, 6.008], [2.906, 4.525, 7.924], [3.484, 1.029, 12.45], [0.042, 10.028, 5.996], [8.25, 5.352, 12.449], [7.123, 6.384, 10.29], [6.75, 5.894, 5.267], [3.073, 5.573, 9.147], [5.457, 9.628, 12.46], [1.043, 8.726, 6.202], [5.243, 7.802, 9.927], [2.514, 9.02, 5.643], [9.442, 9.755, 8.328], [0.596, 0.935, 9.526], [4.476, 9.098, 7.547], [3.029, 8.93, 12.413], [7.927, 3.803, 6.581], [1.053, 8.825, 14.222], [8.487, 1.21, 6.777], [7.964, 5.112, 10.901], [1.83, 1.663, 10.314], [0.017, 8.71, 8.952], [0.329, 4.963, 12.188], [3.513, 2.834, 5.987], [1.976, 1.37, 11.92], [0.21, 3.585, 13.075], [0.571, 7.324, 5.542], [4.574, 1.642, 6.36], [4.758, 7.742, 8.38], [6.633, 2.437, 10.142], [9.507, 2.589, 12.605], [3.856, 10.243, 10.233], [6.297, 10.351, 9.283], [0.358, 5.767, 5.981], [9.094, 4.973, 9.708], [0.809, 9.809, 9.864], [5.62, 6.753, 7.443], [9.351, 6.058, 8.507], [0.797, 7.694, 11.792], [6.87, 3.917, 10.74], [4.083, 9.208, 5.966], [4.47, 5.242, 9.972], [1.396, 6.124, 11.74], [9.804, 0.37, 7.2], [9.696, 7.414, 9.386], [4.896, 7.964, 5.241], [0.142, 5.61, 7.602], [4.504, 1.344, 7.964], [9.55, 6.68, 15.05], [1.863, 5.663, 10.224], [0.369, 1.413, 7.904], [4.37, 0.25, 5.542], [5.525, 6.337, 10.645], [9.456, 5.36, 5.246], [2.571, 6.049, 12.808], [3.315, 7.041, 8.547], [1.408, 8.976, 12.673], [8.976, 1.297, 11.756], [8.207, 6.273, 7.393], [3.06, 4.377, 6.3], [7.349, 2.369, 6.989], [7.88, 6.082, 14.354], [9.966, 5.2, 23.703], [6.469, 8.007, 23.758], [4.921, 10.343, 19.607], [1.22, 9.158, 23.327], [9.968, 10.45, 23.704], [8.217, 3.907, 23.332], [1.459, 1.044, 17.868], [1.218, 7.688, 21.936], [1.216, 5.163, 21.745], [2.967, 5.2, 23.698], [0.947, 3.524, 18.628], [8.448, 6.452, 18.098], [2.968, 1.324, 22.228], [1.63, 2.745, 12.716], [8.22, 9.157, 23.331], [6.465, 2.757, 23.759], [6.467, 1.321, 22.233], [1.217, 3.908, 23.326], [8.215, 2.436, 21.945], [6.432, 6.161, 20.078], [2.969, 6.574, 22.228], [8.175, 5.25, 19.591], [4.726, 10.413, 21.746], [4.13, 8.949, 18.47], [2.969, 8.01, 23.754], [4.723, 5.164, 21.747], [4.718, 3.908, 23.329], [2.914, 0.851, 20.085], [0.157, 3.869, 14.635], [2.834, 2.467, 18.468], [8.218, 7.687, 21.942], [8.979, 8.874, 17.075], [8.065, 0.92, 17.852], [8.217, 5.16, 21.748], [1.045, 10.436, 19.549], [10.025, 7.743, 18.203], [5.001, 4.432, 16.339], [4.72, 7.688, 21.94], [9.966, 1.322, 22.231], [4.447, 6.079, 17.749], [6.245, 2.834, 16.244], [10.035, 6.098, 20.083], [6.642, 5.605, 15.853], [8.217, 10.411, 21.749], [2.931, 7.512, 17.883], [6.467, 5.198, 23.705], [9.982, 1.087, 20.081], [3.062, 3.943, 19.884], [6.625, 9.222, 19.336], [1.216, 10.413, 21.744], [8.241, 10.381, 19.533], [9.971, 8.009, 23.754], [6.552, 2.244, 18.081], [4.722, 9.158, 23.329], [1.216, 2.437, 21.937], [1.332, 5.139, 19.595], [8.091, 3.55, 18.695], [6.539, 1.2, 20.097], [2.934, 6.528, 19.992], [6.469, 6.571, 22.232], [4.718, 2.438, 21.939], [9.967, 6.572, 22.23], [6.468, 10.448, 23.707], [2.969, 10.45, 23.697], [4.141, 4.943, 14.698], [2.966, 2.76, 23.752], [5.401, 3.826, 18.61], [4.623, 5.26, 19.636], [4.683, 1.199, 18.146], [9.968, 2.759, 23.756], [9.827, 9.048, 19.722], [6.608, 7.728, 17.328], [1.394, 6.031, 15.067], [3.14, 7.861, 15.979], [8.891, 10.414, 12.534], [5.399, 6.12, 12.193], [1.165, 6.299, 17.852], [7.296, 9.185, 11.019], [9.86, 2.715, 16.904], [7.473, 1.523, 11.175], [3.288, 3.276, 16.793], [9.13, 9.118, 14.666], [1.38, 8.884, 18.216], [7.114, 7.84, 14.245], [2.674, 10.35, 15.876], [4.579, 7.438, 13.898], [4.074, 4.065, 12.521]]}, "structure_after_r2SCAN": {"cell_angstrom": [10.5, 10.5, 29.0], "elements": "Si Si Si O O O O O Si O O O O O O O O O Si O Si O O O Si O O O O O Si O Si O O Si Si O Si Si Si O O O Si O O O Si O O Si O Si Si O O O O O O O O Si O O O Si Si O Si Si Hf O O Hf Hf O Hf O O O O O O Hf O Hf O Hf Hf O O Hf Hf O O O O Hf O O Hf O O O O Hf Hf Hf O Hf O O O O O Hf O O O O O Hf O Hf Hf O Hf O O O Hf O Hf O O O O O Hf O O O Sr Sr O O O O Sr Ba O O Sr O O Ba Sr Sr", "tags": "1010001100100101101101001010101101011000111101100110110100011001010110001221222122211212222212121222111211211122111121211121212211112222212111211111111111111111", "positions_angstrom": [[4.189, 10.034, 11.84], [5.356, 6.507, 5.86], [4.968, 0.623, 9.343], [4.18, 5.397, 5.7], [1.628, 4.806, 5.628], [1.114, 8.47, 7.794], [5.153, 1.972, 10.37], [9.883, 1.395, 10.368], [8.049, 5.33, 6.072], [6.78, 2.412, 8.525], [1.191, 0.046, 12.269], [6.089, 2.103, 6.008], [2.906, 4.525, 7.924], [3.585, 1.0, 12.42], [0.042, 10.028, 5.996], [8.373, 5.471, 12.338], [7.18, 6.293, 10.099], [6.75, 5.894, 5.267], [3.1, 5.567, 9.132], [5.583, 9.597, 12.411], [1.043, 8.726, 6.202], [5.297, 7.792, 9.904], [2.514, 9.02, 5.643], [9.442, 9.755, 8.328], [0.65, 0.93, 9.51], [4.476, 9.098, 7.547], [3.15, 8.919, 12.494], [7.927, 3.803, 6.581], [1.15, 8.936, 14.265], [8.487, 1.21, 6.777], [8.029, 5.092, 10.838], [1.945, 1.608, 10.238], [0.017, 8.71, 8.952], [0.432, 4.971, 12.208], [3.513, 2.834, 5.987], [2.082, 1.326, 11.85], [0.321, 3.553, 13.017], [0.571, 7.324, 5.542], [4.574, 1.642, 6.36], [4.758, 7.742, 8.38], [6.708, 2.384, 10.144], [9.55, 2.622, 12.592], [3.922, 10.196, 10.23], [6.34, 10.36, 9.242], [0.358, 5.767, 5.981], [9.169, 4.92, 9.667], [0.812, 9.799, 9.857], [5.62, 6.753, 7.443], [9.351, 6.058, 8.507], [0.939, 7.666, 11.858], [6.978, 3.847, 10.781], [4.083, 9.208, 5.966], [4.528, 5.22, 9.887], [1.528, 6.099, 11.749], [9.804, 0.37, 7.2], [9.701, 7.412, 9.393], [4.896, 7.964, 5.241], [0.142, 5.61, 7.602], [4.504, 1.344, 7.964], [9.806, 6.773, 14.985], [1.905, 5.644, 10.213], [0.369, 1.413, 7.904], [4.37, 0.25, 5.542], [5.611, 6.299, 10.53], [9.456, 5.36, 5.246], [2.754, 5.96, 12.748], [3.315, 7.041, 8.547], [1.514, 8.977, 12.718], [9.058, 1.289, 11.779], [8.207, 6.273, 7.393], [3.06, 4.377, 6.3], [7.349, 2.369, 6.989], [8.178, 6.05, 14.302], [10.42, 4.848, 23.376], [6.923, 7.655, 23.431], [5.367, 10.036, 19.303], [1.673, 8.806, 23.0], [10.422, 10.098, 23.377], [8.671, 3.555, 23.005], [1.914, 0.689, 17.561], [1.672, 7.336, 21.61], [1.67, 4.812, 21.418], [3.42, 4.848, 23.371], [1.387, 3.16, 18.388], [8.932, 6.066, 17.799], [3.422, 0.972, 21.901], [1.704, 2.711, 12.599], [8.674, 8.805, 23.004], [6.919, 2.405, 23.432], [6.921, 0.969, 21.906], [1.671, 3.556, 22.999], [8.669, 2.084, 21.618], [6.89, 5.841, 19.743], [3.422, 6.222, 21.901], [8.608, 4.865, 19.265], [5.18, 10.061, 21.419], [4.58, 8.681, 18.07], [3.423, 7.658, 23.427], [5.177, 4.812, 21.42], [5.172, 3.556, 23.002], [3.357, 0.521, 19.779], [0.314, 3.812, 14.579], [3.27, 2.122, 18.176], [8.672, 7.335, 21.615], [9.221, 8.681, 17.346], [8.465, 0.588, 17.414], [8.671, 4.809, 21.421], [1.478, 10.098, 19.276], [10.466, 7.368, 18.139], [5.43, 4.104, 16.058], [5.174, 7.336, 21.613], [10.419, 0.97, 21.904], [4.842, 5.777, 17.438], [6.593, 2.455, 15.912], [10.48, 5.768, 19.768], [7.148, 5.216, 15.737], [8.671, 10.06, 21.422], [3.343, 7.22, 17.619], [6.921, 4.846, 23.378], [10.397, 0.726, 19.7], [3.545, 3.617, 19.55], [7.016, 8.866, 19.146], [1.67, 10.061, 21.417], [8.715, 9.934, 19.087], [10.425, 7.657, 23.427], [6.985, 1.909, 17.746], [5.175, 8.806, 23.002], [1.669, 2.085, 21.61], [1.801, 4.784, 19.301], [8.574, 3.168, 18.379], [6.988, 0.855, 19.73], [3.388, 6.206, 19.692], [6.923, 6.219, 21.905], [5.172, 2.086, 21.612], [10.421, 6.221, 21.903], [6.922, 10.096, 23.38], [3.423, 10.098, 23.37], [4.616, 4.754, 14.456], [3.42, 2.408, 23.425], [5.935, 3.564, 18.288], [5.082, 4.947, 19.314], [5.099, 0.903, 17.843], [10.422, 2.407, 23.429], [10.336, 8.654, 19.654], [6.968, 7.348, 17.206], [1.546, 5.933, 14.97], [3.349, 7.576, 15.727], [8.992, 10.413, 12.573], [5.572, 6.045, 12.065], [1.592, 5.964, 17.602], [7.414, 9.216, 10.942], [10.321, 2.323, 16.677], [7.559, 1.441, 11.145], [3.714, 2.94, 16.503], [9.224, 9.189, 14.839], [1.768, 8.529, 17.997], [7.237, 7.738, 14.5], [3.219, 10.141, 15.636], [4.802, 7.285, 13.798], [4.277, 3.944, 12.335]]}, "run_times": ["melt and quench of 2 cells with the learned potential PET-MAD, 64 runs (160 atoms): 2,636 to 7,212 s each on 4 vCPUs (AMD EPYC, Intel Xeon).", "r²SCAN relaxation, 127 runs (160 atoms): 93 to 1,221 s each on 16 vCPUs (AMD EPYC, Intel Xeon).", "HSE06 single point, 4 runs (160 atoms): 686 to 1,504 s each on 16 vCPUs (AMD EPYC, Intel Xeon)."]}